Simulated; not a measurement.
{"step": "Al(CH3)2Cl* → Al(CH3)Cl* + CH3*", "covered_by": "Br*, 10 in the cell, or 7.3 a nm²", "face": "γ-TiAl(110)", "about": "Part of a network of reactions for the thermal atomic layer deposition of TiAl on itself. The slab was cut from the crystal at rev-vdW-DF2's lattice (a = 2.808, c = 4.064 Å), and is 8.4 Å thick, with its lowest 57% of atoms held and Al outermost. Its indices are those of the usual four-atom cell, whose a is √2 times that one. In rev-vdW-DF2 it had the lowest surface energy, by only 1 to 3%, of 8 endings of 5 low-index faces that aren't polar, each in its smallest cell, at chemical potentials midway between those of the film's equilibria with its two neighbouring solids. In rev-vdW-DF2's tests of this slab with Cl, CO and an adatom, a finer k-mesh than the energies' moved an energy of adsorption by up to 0.02 eV (1.3%), a wider cell (where the site was the same) by 0.02 eV (1.4%), and more held layers by 0.09 eV (6.0%), where the percentages are of those energies' mean size. The film is taken to be this form of the crystal, though it may grow in another, or be amorphous. The clean slab has no moment in rev-vdW-DF2, but r²SCAN+rVV10 has a magnetic state that is 5 meV an atom lower, which isn't used.", "method": "Plane-wave PAW DFT in our DFT code. rev-vdW-DF2 made the structures and vibrations, from starts that learned potentials proposed, and r²SCAN+rVV10, optB88-vdW and RPBE are single points on those structures. optB88-vdW is close kin to rev-vdW-DF2, so their agreement shows little. RPBE has no dispersion, so it binds large fragments too weakly, to the slab and to each other. A star marks what is adsorbed. Energies are electronic, with no zero-point energy unless they say so. PET-MAD ran with D3 dispersion. The slab is Al48Ti36, with its lowest 48 atoms held, in a cell of 1.37 nm² by 27.5 Å, with a dipole correction. Its k-mesh is 2×2 shifted for structures and 3×3 for energies, which are extrapolated from a Gaussian smearing of 0.2 eV. Each energy had a search for lower electronic states. rev-vdW-DF2's also tested for a magnet, and the other methods have spin only where it found one. In a bond or a structure the slab's atoms are marked (s) and the layer's (l), and z is from the slab's highest atom under the layer alone. Atoms count as bonded within 1.22 times the sum of their covalent radii plus 0.1 Å, and hollows of different stacking aren't told apart. Wavenumbers are with the slab held still, so by the reduced mass the stretch of a bond to one of its atoms is too low, by up to about half where that atom is much the lighter. The layer is held still too, so the stretch of a heavy atom's bond to one of its light atoms can be several times too low. The layer's copies are spectators, and whatever the equation names is added to them. Every structure has that same count, which stay whole on the slab but are arranged anew, and its energy is taken against the layer alone, as its own search arranged it, which needn't be the lowest way. What is added can squeeze the spectators into the rest of a small cell, which can cost more than on a wide face at this coverage. Only a metal atom that is added, bare or in a complex, may bond to spectators, and not if one of its ligands is their like. Any other bond to one counts as another species, and so as another step. Whether such a layer would form, or last at a process's temperature, isn't tested here. Each reactant and product is at its lowest found, in a cell of its own with the whole layer. But Al(CH3)2Cl* was sought by landing the free molecule, so a lower form may lie behind a barrier. A path may pass through such a form, and the values still count from the given one.", "the_layer_alone_in_rev-vdW-DF2": {"copies_by_their_bonds": {"Br to 2 Al": 4, "Br to 1 Al": 3, "Br to 1 Al and 2 Ti": 2, "Br to 1 Al and 1 Ti": 1}, "it_rebuilds_the_face": "It moves atoms of the slab by up to about 1.3 Å."}, "search": "The learned potential PET-MAD began 18 scans and 40 guesses with the bonds half made, tried tops in 64 further arrangements of the spectators, and refined the lowest. DFT tried 2 of its lowest paths, and a lower one may exist. Moves between sites, of the spectators too, are taken to be faster than the step.", "known_errors": ["Against 15 barriers of small molecules on Ru, Rh, Ir and NiAl, derived from measurements (three are those of functionals that match molecular beams, one of them RPBE), the mean absolute error was 0.41 eV (46% of the mean size) in rev-vdW-DF2, 0.50 (55%) in r²SCAN+rVV10, 0.35 (39%) in optB88-vdW and 0.16 (18%) in RPBE. On average rev-vdW-DF2 put the 7 from the gas 0.56 eV (77%) too low, the 5 splittings on the surface 0.29 eV (31%) too low and the 3 recombinations 0.28 eV (22%) too high. In rev-vdW-DF2, 29 differences between them of over 0.2 eV (0.87 on average) were 58% off, and 86% had the right sign. So rev-vdW-DF2 missed our pass mark (0.2 eV and 25%, with differences under 50% off and 85% right in sign). RPBE met it. Trends between faces are barely tested. No measured case had a halogen, a precursor or a large ligand, or was on Mo or a silicide.", "In all 26 whole reactions that were checked against tabulated enthalpies (of metal halides, carbonyls and RuO₄), all four methods put the way from the gaseous precursor to the film too far uphill, by a mean 1.6 to 1.9 eV a molecule (47% to 57% of the mean size). Their spread doesn't show this error, and how it's shared among the steps is unknown.", "That check is of clean faces. Among spectators only two values were checked, water's binding among O on Ru and CO's barrier to burning among O on Rh (with 0.44 of a layer, against the measured 0.5), and the mean absolute error was 0.18 eV (20% of the mean size) in rev-vdW-DF2, 0.33 (37%) in r²SCAN+rVV10, 0.18 (21%) in optB88-vdW and 0.27 (30%) in RPBE. These are too few for a pass.", "A lower arrangement may exist. A fragment that is no step's reactant has seldom had such a start.", "Of 161 random states and tops on covered faces, a search twice as long from another seed found one lower by over 0.1 eV for 29 (18%), by 1.12 eV at most, and only a higher one for 25. It found one for 1 of the 2 that had none.", "In 14 random cases with no spin in the narrower cells, VASP's r²SCAN+rVV10 gave the saddles' heights over their two ends within 0.008 eV of this program's on average (1.0% of their mean size), and 0.04 eV at worst."], "outcome": "The top is a saddle that was converged on DFT's forces, with a negative curvature along its mode. DFT relaxations from its two sides gave the structures before and after it. Those could stop at 0.05 eV/Å, so either may be a shelf and no true minimum.", "top_above_the_reactants_eV": {"covered": {"rev-vdW-DF2": 0.86, "r²SCAN+rVV10": 0.77, "optB88-vdW": 0.98, "RPBE": 1.37, "range": "0.60 eV, 60% of their mean size (0.21 eV without RPBE)"}, "clean": {"rev-vdW-DF2": 0.08, "r²SCAN+rVV10": 0.11, "optB88-vdW": 0.08, "RPBE": 0.08}}, "top_above_the_free_molecule_eV": {"covered": {"rev-vdW-DF2": -0.34, "r²SCAN+rVV10": -0.49, "optB88-vdW": -0.35, "RPBE": 1.16, "range": "1.65 eV, 282% of their mean size (0.15 eV without RPBE)", "signs": "differ, but only by RPBE's"}, "clean": {"rev-vdW-DF2": -1.22, "r²SCAN+rVV10": -1.37, "optB88-vdW": -1.21, "RPBE": -0.42}}, "rise_of_the_top_from_the_clean_face_eV": {"rev-vdW-DF2": 0.88, "r²SCAN+rVV10": 0.89, "optB88-vdW": 0.86, "RPBE": 1.59, "range": "0.73 eV, 69% of their mean size (0.03 eV without RPBE)", "signs": "agree"}, "rates": {"about": "By transition-state theory, at kT/h over the highest in free energy of the top and the two sides, with no tunnelling, diffusion or count of equivalent paths. Where two fragments meet, a constant is per site, and is to be multiplied by both coverages. The adsorbate's atoms vibrate harmonically on a rigid slab, with imaginary modes and those under 50 cm⁻¹ raised to that, which understates the entropy of what is loosely bound. They leave out the layer's own vibrations and the entropy of its arrangements. The products apart have no energy here, so no rise to them is counted.", "°C": [200, 300, 400], "forward": {"rev-vdW-DF2_zero_point_change_to_the_top_eV": -0.01, "rev-vdW-DF2_prefactor_over_the_top_at_300_°C_per_s": "2.4e+11", "log10_rate_constant_per_s": {"rev-vdW-DF2": [2.3, 3.8, 4.9], "r²SCAN+rVV10": [3.2, 4.6, 5.6], "optB88-vdW": [1.1, 2.8, 4.1], "RPBE": [-3.2, -0.7, 1.1], "range": [6.4, 5.3, 4.5], "range_without_RPBE": [2.1, 1.8, 1.5]}}, "from_the_gas": {"about": "Of an ideal gas that is trapped at every collision, and then either leaves or takes this step, on 15 sites a nm². It assumes a free way to where the path begins, which may be a ready hole in the layer, so the real chance may be orders of magnitude lower.", "collisions_per_site_and_s_at_10_Pa": [8400.0, 7600.0, 7000.0], "log10_chance_per_collision_if_the_way_in_is_free": {"rev-vdW-DF2": [-3.3, -3.8, -4.1], "r²SCAN+rVV10": [-1.8, -2.5, -3.0], "optB88-vdW": [-3.3, -3.7, -4.0], "RPBE": [-19.4, -17.0, -15.3], "range": [17.6, 14.5, 12.3], "range_without_RPBE": [1.5, 1.3, 1.1]}}}, "in_rev-vdW-DF2": {"apart": {"Al(CH3)2Cl*": "Cl to 1 Al; Al to a spectator's Br", "CH3*": "C to 1 Al"}, "along_the_path": {"before": {"eV_against_the_top_on_the_structures_mesh": -0.28, "parting_Al1–C6_Å": 1.99, "bonded": "Cl to 1 Al; Al to a spectator's Br (×2)"}, "top": {"eV_against_the_top_on_the_structures_mesh": 0.0, "parting_Al1–C6_Å": 2.49, "bonded": "C to 1 Al; Cl to 1 Al; Al to a spectator's Br (×2)"}, "after": {"eV_against_the_top_on_the_structures_mesh": -0.51, "parting_Al1–C6_Å": 3.99, "bonded": "C to 1 Al; Cl to 1 Al; Al to a spectator's Br (×2)"}}, "at_the_top": {"bonds_to_the_slab_Å": {"C6–Al(s)": [2.1], "Cl10–Al(s)": [2.34]}, "own_bonds_Å": {"Al1–C2": 1.95, "Al1–C6": 2.49, "Al1–Cl10": 2.34}, "bader_charge_e": -0.06, "bader_charges_e": {"Al1": 2.27, "C2": -0.7, "C6": -0.81, "Cl10": -0.86}, "work_function_eV": {"the_layer_alone": 5.24, "with_it": 4.84}, "wavenumbers_cm-1": "100i 45 113 124 137 169 174 204 221 239 291 312 380 539 618 637 678 688 1192 1231 1360 1400 1404 1411 2852 2909 2937 3012 3015 3018", "to_the_nearest_spectators_Å": ["Al1–Br(l) 2.48", "Al1–Br(l) 2.50", "H9–Br(l) 2.72"], "structure_Å": "Al1 0.00 0.00 2.56; C2 -0.05 0.19 4.50; H3 0.42 1.14 4.82; H4 0.50 -0.64 4.98; H5 -1.08 0.17 4.89; C6 -1.38 1.92 1.79; H7 -0.67 2.74 1.91; H8 -1.45 1.41 2.78; H9 -2.40 2.37 1.83; Cl10 1.72 1.45 1.93; Al(s) -1.58 1.43 -0.24; Al(s) 1.59 1.45 -0.41; Br(l) -1.93 -1.45 2.04; Br(l) 1.60 -1.83 1.99; Br(l) -4.85 1.40 2.50"}}, "notes": ["Al(CH3)2Cl* is bound differently on the clean face (Al to 4 Al and 1 Ti; C to 1 Al; Cl to 1 Al), so the two faces' values are of unlike states.", "The two faces' tops are bound in unlike ways, so their difference includes a change of path."], "doubts": ["The barrier to getting through the layer from the gas has no estimate here, and may be what limits this step.", "Some of these results are doubtful; see the notes after them."], "notes_on_the_results": {"doubts": ["Al(CH3)2Cl*, with the layer, moves an atom of the slab by about 1.33 Å, so it doesn't simply lie on the face as that was cut.", "CH3*, with the layer, moves an atom of the slab by about 1.62 Å, so it doesn't simply lie on the face as that was cut.", "In rev-vdW-DF2 1 of 5 starts of CH3* didn't stay as they were. The lowest of those moved an atom of the surface by 2.1 Å, 0.19 eV below the given state, which may be short-lived.", "The top, with the layer, moves an atom of the slab by about 1.56 Å, so it doesn't simply lie on the face as that was cut."]}, "run_times": ["a search for a fragment's layers with the learned potential PET-MAD (104 atoms): 5,865 s on 16 vCPUs (AMD EPYC).", "anneals by molecular dynamics, and relaxations with a learned potential, and not DFT (94 atoms): 144 s on one shared H100.", "relaxations with a learned potential, and not DFT (94 atoms): 2 s on one shared H100.", "rev-vdW-DF2 relaxation of a slab in our DFT code, 5 runs (94 atoms): 99 to 197 s each on 16 vCPUs (AMD EPYC, Intel Xeon).", "rev-vdW-DF2 single point on a slab in our DFT code, with a search for lower electronic states, 4 runs (94 to 104 atoms): 22 to 839 s each on 16 vCPUs (AMD EPYC, Intel Xeon).", "a search for a fragment's poses with the learned potential PET-MAD (94 atoms): 450 s on 16 vCPUs (AMD EPYC).", "a search for a step's saddles with the learned potential PET-MAD, 2 runs (94 to 104 atoms): 1,045 to 2,492 s each on 16 vCPUs (AMD EPYC, Intel Xeon).", "a search for a fragment's poses among spectators with the learned potential PET-MAD (104 atoms): 1,407 s on 16 vCPUs (AMD EPYC).", "rev-vdW-DF2 search for a saddle and its ends in our DFT code, with the learned potential PET-MAD choosing the steps (104 atoms): 1,897 s on 16 vCPUs (Intel Xeon).", "r²SCAN+rVV10 single point on a slab in our DFT code, with a search for lower electronic states, 2 runs (94 to 104 atoms): 263 to 340 s each on 16 vCPUs (Intel Xeon).", "optB88-vdW single point on a slab in our DFT code, with a search for lower electronic states, 2 runs (94 to 104 atoms): 56 to 148 s each on 16 vCPUs (AMD EPYC, Intel Xeon).", "RPBE single point on a slab in our DFT code, with a search for lower electronic states, 2 runs (94 to 104 atoms): 42 to 52 s each on 16 vCPUs (AMD EPYC).", "rev-vdW-DF2 force constants of an adsorbate by finite differences in our DFT code, 2 runs (104 atoms): 526 to 1,103 s each on 16 vCPUs (AMD EPYC, Intel Xeon)."]}